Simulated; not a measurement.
{"formula": "Cu2ZnSiTe2S2", "space_group": "C2", "property": "Seebeck coefficient against doping and temperature", "of": {"carriers": "holes"}, "method": {"name": "Boltzmann equation at a constant relaxation time, on HSE06's bands with spin–orbit coupling, as our own script fitted them to its levels and r²SCAN's", "program": "The DFT code and BoltzTraP2 26.3.1", "known_error": "In our only tests with gaps over 1 eV in r²SCAN, on three oxides and TiCoSb, whose gaps reach 2.2 eV, it fell short of all 14 measured coefficients, typically by a third."}, "notes": ["BoltzTraP2 interpolated the bands from 525 k-points that symmetry leaves distinct, and misses further points near the edges by about 2 meV.", "Each mass is that of one parabolic band with as many holes and the same conductivity or Seebeck coefficient.", "The values without an axis are for grains of all orientations side by side. In so low a symmetry the axes are the conductivity's principal ones, which are found anew at each doping and temperature.", "While one sign of carrier conducts, the coefficient depends on how the relaxation time changes with energy, and not on its length. The second set of values has scattering in proportion to the density of states, which in doped crystals missed measurements by more, nearly always falling short, and sometimes had the wrong sign.", "Doping only moves the Fermi level in the static crystal's bands, which is crude at 10²¹ per cm³. Phonon drag and polarons are left out, and whether the crystal can be so doped or so heated isn't calculated.", "The remaining notes are on the crystal's structure and ground state.", "r²SCAN puts Cu's and Ag's filled d levels too high, so such a compound's gap is typically 0.6 to 1.1 eV too narrow, and can close."], "caution": "Some of these results are doubtful; see the notes after them.", "values": {"net_doping_per_cm3": [1e+18, 1e+19, 1e+20, 1e+21], "seebeck_coefficient_microvolt_per_K": {"300 K": [447, 263, 135, 79], "600 K": [621, 426, 253, 127], "900 K": [713, 516, 326, 160]}, "seebeck_coefficient_with_scattering_by_density_of_states_microvolt_per_K": {"300 K": [336, 155, 49, 18], "600 K": [476, 282, 118, 43], "900 K": [568, 371, 189, 71]}, "seebeck_coefficient_by_axis_microvolt_per_K": {"best conducting": {"300 K": [442, 257, 126, 82], "600 K": [606, 426, 256, 130], "900 K": [716, 518, 329, 162]}, "second": {"300 K": [436, 253, 135, 74], "600 K": [621, 411, 239, 122], "900 K": [699, 502, 313, 159]}, "third": {"300 K": [482, 296, 147, 80], "600 K": [645, 449, 268, 128], "900 K": [728, 530, 337, 158]}}, "conductivity_over_relaxation_time_1e18_per_ohm_m_s": {"300 K": [0.044, 0.42, 3.6, 30], "600 K": [0.035, 0.34, 3.3, 28], "900 K": [0.03, 0.3, 2.9, 26]}, "conductivity_over_relaxation_time_by_axis_1e18_per_ohm_m_s": {"best conducting": {"300 K": [0.054, 0.52, 4.1, 34], "600 K": [0.039, 0.39, 3.7, 33], "900 K": [0.034, 0.34, 3.3, 30]}, "second": {"300 K": [0.053, 0.49, 3.9, 31], "600 K": [0.039, 0.39, 3.6, 29], "900 K": [0.031, 0.31, 3.0, 26]}, "third": {"300 K": [0.026, 0.26, 2.7, 25], "600 K": [0.026, 0.26, 2.6, 24], "900 K": [0.024, 0.24, 2.4, 22]}}, "undoped_seebeck_coefficient_microvolt_per_K": {"900 K": -517}, "undoped_seebeck_coefficient_with_scattering_by_density_of_states_microvolt_per_K": {"900 K": -855}, "undoped_seebeck_coefficient_by_axis_microvolt_per_K": {"best conducting": {"900 K": -501}, "second": {"900 K": -547}, "third": {"900 K": -502}}, "undoped_conductivity_over_relaxation_time_1e18_per_ohm_m_s": {"900 K": 0.00019}, "undoped_conductivity_over_relaxation_time_by_axis_1e18_per_ohm_m_s": {"best conducting": {"900 K": 0.00021}, "second": {"900 K": 0.00019}, "third": {"900 K": 0.00017}}, "undoped_carriers_of_each_sign_per_cm3": {"900 K": 1600000000000000.0}, "fermi_level_below_the_valence_band_top_eV": {"300 K": [-0.06, 0.0, 0.09, 0.25], "600 K": [-0.21, -0.09, 0.05, 0.23], "900 K": [-0.39, -0.21, -0.03, 0.2]}, "conductivity_mass_in_electron_masses": {"300 K": [0.64, 0.67, 0.79, 0.94], "600 K": [0.81, 0.82, 0.86, 1.0], "900 K": [0.94, 0.95, 0.97, 1.1]}, "seebeck_mass_in_electron_masses": {"300 K": [0.7, 0.76, 1.1, 2.7], "600 K": [1.3, 1.4, 1.6, 2.4], "900 K": [1.8, 1.8, 1.9, 2.2]}, "highest_power_factor_over_relaxation_time_1e10_W_per_m_K2_s": {"300 K": 19, "600 K": 45, "900 K": 66}, "doping_at_that_power_factor_per_cm3": {"300 K": 1e+21, "600 K": 1e+21, "900 K": 1e+21}, "seebeck_coefficient_at_that_power_factor_microvolt_per_K": {"300 K": 79, "600 K": 127, "900 K": 160}, "with_a_coefficient_of_at_least_100_microvolt_per_K": {"highest_power_factor_over_relaxation_time_1e10_W_per_m_K2_s": {"300 K": 10}, "doping_at_that_power_factor_per_cm3": {"300 K": 3e+20}, "seebeck_coefficient_at_that_power_factor_microvolt_per_K": {"300 K": 100}}, "gap_of_these_bands_eV": 1.66}, "structure": {"cell": {"a": 12.405, "b": 5.602, "c": 5.575, "beta": 115.35}, "sites": [["Cu", "4c", 0.2496, 0, 0.3062], ["Zn", "2a", 0, 0.4745, 0], ["Si", "2b", 0, 0.0402, 0.5], ["Te", "4c", 0.1335, 0.7689, 0.871], ["S", "4c", 0.1192, 0.245, 0.383]], "relaxed_in": "r²SCAN", "starting_structure": "a calculated one from the Open Quantum Materials Database"}, "ground_state": {"method": "r²SCAN", "program": "dft", "energy_above_hull_meV_per_atom": 54, "magnetic_order": "none"}, "notes_on_the_results": {"notes": ["The bands are r²SCAN's, corrected by a fit to HSE06's own levels at 45 k-points. Near the edges the fit misses a point that is left out of it by about 6 meV, on average.", "The bands have a gap of 1.66 eV, against a gap of 1.03 eV in r²SCAN with spin–orbit coupling.", "Within 0.3 eV of their top, the valence bands have maxima at Γ (one valley), at Γ (one valley, 0.14 eV lower) and at the zone-boundary point k = (0.5, 0.5, −0.5) (2 valleys, in one spin–orbit branch, 0.23 eV lower). Here k is in the reciprocal axes of the conventional cell. Valleys with a barrier of under 15 meV between them count as one. Where the coupling parts the spins, a valley that is named for a point may lie beside it.", "The undoped values hang on the gap, and the coefficient above all on the assumption that electrons and holes have the same relaxation time. At 900 K they hold only for a perfect crystal, since a real one's defects can outnumber so few carriers. At 900 K the coefficient can be tens of μV/K off, since the sums count no state over 18 kT from the Fermi level. At 300 and 600 K the gap is too wide for the sums to give them.", "The highest power factor is sought among the dopings of 10¹⁷ to 10²¹ per cm³ that give the coefficient the carriers' own sign, and leave the Fermi level within 0.5 eV of the gap. At 300, 600 and 900 K it is still rising at one of those limits. At 300 K its coefficient is under 100 μV/K in size, so the carriers' own conduction of heat would leave a poor thermoelectric."]}, "run_times": {"this_property": ["r²SCAN+SOC single point with band energies, 7 runs (8 atoms, 48 k-points): from 11 s (bands at 9 k-points) to 39 s (bands at 111 k-points) on 16 vCPUs (AMD EPYC), summing to 3.1 min.", "r²SCAN+SOC single point with band energies (8 atoms, 48 k-points, bands at 5 k-points): 26 s on 4 vCPUs (AMD EPYC).", "Gaussian-process model of a hybrid's correction to the bands, 3 runs: 2 to 3 s each on 4 vCPUs (AMD EPYC), summing to 8 s.", "HSE06+SOC single point with band energies, 2 runs (8 atoms, 24 k-points, light settings): 94 s (bands at 16 k-points) and 2.1 min (bands at 20 k-points) on 16 vCPUs (AMD EPYC).", "BoltzTraP2, band interpolation and Boltzmann transport (8 atoms, 12 bands, 525 irreducible k-points): 37 s on 4 vCPUs (AMD EPYC).", "BoltzTraP2, band interpolation and search for valleys (8 atoms, 12 bands, 525 irreducible k-points): 27 s on 4 vCPUs (AMD EPYC).", "Together these used 1.9 vCPU-hours."]}}